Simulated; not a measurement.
{"formula": "NiTi2S4", "space_group": "C2/m", "property": "magnetic moments under pressure", "method": {"name": "r²SCAN, from cells of slightly less and more volume with the shape and atoms relaxed, at 0 K", "program": "dft", "known_error": "In our tests of r²SCAN on three strongly magnetic metals, the net moment's fall with pressure was within 12% of the measured one in two of them, but three times too small in YFe₂, and in 29 crystals whose d ln m/d ln V was 1 or more, another meta-GGA found no magnetic order in half, and typically differed by a factor of two in the rest."}, "notes": ["The remaining notes are on the crystal's structure and ground state.", "The crystal lies 8 meV per atom above another structure of this formula, one built by analogy with a form of NiZr₂S₄, in space group Cm.", "A real form can lie above another if it is made at high pressure or temperature. DFT can also misrank two forms, as r²SCAN puts rutile above anatase, and hcp Co above bcc.", "Without a U, r²SCAN can turn an insulating sulfide or selenide with moments into a metal, as r²SCAN did GaV₄S₈ in our tests, though most such metals had no gap in HSE06 either.", "r²SCAN can give a metal moments that are too large, or that the real one lacks, and can choose the wrong order."], "values": {"log_moment_slope_with_log_volume": 5.16, "hydrostatic_bulk_modulus_GPa": 79.1}, "structure": {"cell": {"a": 12.758, "b": 3.412, "c": 5.901, "beta": 117.48}, "sites": [["Ni", "2a", 0, 0, 0], ["Ti", "4i", 0.2575, 0, 0.2642], ["S", "4i", 0.1201, 0, 0.447], ["S", "4i", 0.3757, 0, 0.0382]], "relaxed_in": "r²SCAN", "starting_structure": "a calculated one from the Materials Project"}, "ground_state": {"method": "r²SCAN", "program": "dft", "energy_above_hull_meV_per_atom": 8, "magnetic_order": "ferrimagnetic"}, "notes_on_the_results": {"notes": ["With 2% less and more volume (steps of 0.02 in ln V), and the shape and atoms relaxed, in the same magnetic order, the pressure changes by +1.68 and −1.49 GPa, which is a bulk modulus of 79.1 GPa. Each 1% of volume changes a by 0.38%, b by 0.31% and c by 0.35%, and the angles too.", "The integral of the spin density's size, which is 0.29 μB per atom, changes by −10.00% when squeezed and by +10.62% when stretched, so d ln m/d ln V is 5.16. The net moment changes by +0.031 and −0.049 μB per formula unit."]}, "run_times": {"this_property": ["r²SCAN relaxation in a fixed cell, 7 runs (7 atoms, 972 k-points, spin-polarised): from 20 s (2 steps) to 39 s (4 steps) on 16 vCPUs (AMD EPYC), summing to 3.5 min."]}}